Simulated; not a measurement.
{"formula": "Ta2Pd3Se8", "space_group": "Pbam", "property": "Bader charges", "method": {"name": "r²SCAN, with Bader's analysis of the density", "program": "our DFT code", "known_error": "In our tests on over 100 crystals, our DFT code's and VASP's mean charges of an element differed by 0.01 e in the median, and by about 0.3 e at most, in perchlorates, where our DFT code's match a calculation with all the electrons."}, "notes": ["Sites are numbered by element in the order of the structure's list, and are given only where an element's atoms differ by 0.05 e or more.", "A Bader charge is not an oxidation state: in a salt it's usually smaller, and in an alloy it also counts how the atoms share the space.", "Our own script averages the atoms' charges, and gives any maximum of the density on a bond between two like atoms of a non-metal or metalloid to those atoms.", "The values leave out spin–orbit coupling."], "structure": {"cell": {"a": 11.053, "b": 15.456, "c": 3.583}, "sites": [["Pd", "2a", 0, 0, 0], ["Pd", "4g", 0.1406, 0.2782, 0], ["Ta", "4h", 0.2007, 0.8769, 0.5], ["Se", "4g", 0.0322, 0.8434, 0], ["Se", "4g", 0.2223, 0.9996, 0], ["Se", "4h", 0.0679, 0.3759, 0.5], ["Se", "4h", 0.2334, 0.7134, 0.5]], "relaxed_in": "r²SCAN", "starting_structure": "a calculated one from the Materials Project"}, "values": {"mean_charges_e": {"Pd": 0.11, "Ta": 1.84, "Se": -0.5}, "charges_of_unlike_sites_e": {"Se1": -0.62, "Se2": -0.62, "Se3": -0.38, "Se4": -0.37}, "mean_basin_volumes_Å3": {"Pd": 17.9, "Ta": 13.0, "Se": 28.2}}, "ground_state": {"method": "r²SCAN", "program": "our DFT code", "energy_above_hull_meV_per_atom": 0, "magnetic_order": "none"}, "notes_on_the_results": {"notes": ["The remaining notes are on the crystal's structure and ground state.", "At its size, the gap in r²SCAN is typically 20 to 40% too narrow, by our tests, and can be under half the real one."]}, "run_times": {"this_property": ["Our DFT code, r²SCAN single point with Bader charges (26 atoms, 72 k-points): 47 s on 16 vCPUs (AMD EPYC)."]}}